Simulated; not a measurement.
{"formula": "Sr3AuSn3Bi2", "space_group": "P-62m", "property": "Mössbauer parameters", "of": {"nucleus": "197Au"}, "method": {"name": "r²SCAN+rVV10", "program": "dft", "known_error": "Those of linear gold(I) were 11 to 38% too small, and those of square-planar gold(III) up to 1.9 mm/s off, most of all where the measured one is near zero."}, "notes": ["Spin–orbit coupling is left out, which can move the gradients at and beside Au, Sn and Bi. In our tests it moved some heavy elements' by next to nothing, and Bi's in Bi₂Se₃ by over half.", "The line was fitted to shifts from −1.47 to +2.45 mm/s, so one outside that range may be further off."], "structure": {"cell": {"a": 8.346, "c": 4.55}, "sites": [["Sr", "3f", 0.3912, 0, 0], ["Au", "1a", 0, 0, 0], ["Sn", "3g", 0.7739, 0, 0.5], ["Bi", "2d", "1/3", "2/3", 0.5]], "relaxed_in": "r²SCAN+rVV10", "starting_structure": "a calculated one from the Alexandria database"}, "values": {"sites": {"Au": {"isomer_shift_mm_per_s": null, "quadrupole_splitting_mm_per_s": -0.51, "Vzz_1e21_V_per_m2": -4.84, "asymmetry": 0, "Vzz_axis": "along c"}}}, "ground_state": {"method": "r²SCAN+rVV10", "program": "dft", "energy_above_hull_meV_per_atom": 51, "magnetic_order": "none"}, "notes_on_the_results": {"notes": ["The parameters are for atoms at rest. Velocities are for the γ ray of 77.3 keV. The splitting has the sign of eQVzz, for the ground level's tabulated quadrupole moment Q of +547 mb (Stone, IAEA, INDC(NDS)-0833, 2021).", "At Au the isomer shift comes out as +2.92 mm/s.", "By Löwdin's projections in the DFT code, Au's d orbitals hold 9.62 electrons, and dxy + dx²−y² − (dxz + dyz)/2 − dz² is +0.06, with z along the axis of Vzz. These counts move charge from anions to cations, so they compare only between sites with like neighbours, and to about 0.03 electron. A positive imbalance makes Vzz more positive, but uneven p orbitals, which aren't counted, often outweigh it.", "The isomer shift is against a source in Pt, from the density at the nucleus by a straight line that is fitted to the measured shifts of 12 sites. It misses those by nearly a fifth of their range, so the shift isn't given as a value."]}, "run_times": {"this_property": ["r²SCAN+rVV10 single point with electric field gradients (9 atoms, 1,800 k-points): 1.8 min on 4 vCPUs (Intel Xeon).", "r²SCAN+rVV10 single point with electric field gradients on a coarser k-mesh as a check (9 atoms, 896 k-points): 87 s on 4 vCPUs (Intel Xeon).", "r²SCAN+rVV10 single point (9 atoms, 396 k-points): 44 s on 4 vCPUs (AMD EPYC).", "Together these used 16 vCPU-minutes."]}}